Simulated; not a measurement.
{"formula": "C15H14O3", "space_group": "Pc", "property": "orbital make-up of the electronic states", "method": {"name": "r²SCAN+rVV10, with Löwdin's projections of the states", "program": "our DFT code", "known_error": "In our tests on 61 crystals, our DFT code and VASP agreed within 0.05 eV on a centre and 1 point on a share nine times in ten, but another choice of orbitals often changes a share by 10 to 60% of itself, and typically moves a centre by 0.1 eV, or by 0.3 for an early metal's d and 0.7 for a metal's p."}, "notes": ["Our DFT code projects the states on free atoms' orbitals, made orthogonal by Löwdin's method, and our own script averages over energy, so counts and shares are approximate.", "A shell's centre is the mean energy of the middle 80% of its filled states, over all its element's atoms, and its marks are the means around their 10% and 90% points. Its count includes its share of the bonds, so a formally empty shell has one too.", "Energies are from the valence-band top, and states are counted down to −12 eV. A shell may have gaps between its marks, so its centre is a mean and needn't be a level. Weight in a distant band can pull a mark far out, and the centre too.", "The shares of the highest filled and the lowest empty state are means over any states that are degenerate with them. Those within 0.3 eV can differ, since a flatter band nearby can outweigh that state.", "The rest of the states lies in shells that aren't named, such as most elements' outer s, or in no orbital, as between the atoms.", "The remaining notes are on the crystal's structure and ground state.", "In a crystal of molecules, the gap in r²SCAN+rVV10 was typically 35 to 45% narrower than by G₀W₀ in our tests."], "caution": "Some of these results are doubtful; see the notes after them.", "structure": {"cell": {"a": 13.013, "b": 6.676, "c": 6.493, "beta": 96.75}, "sites": [["C", "2a", 0, 0.168, 0], ["C", "2a", 0.0524, 0.3105, 0.6905], ["C", "2a", 0.08, 0.2371, 0.8914], ["C", "2a", 0.1891, 0.2373, 0.9855], ["C", "2a", 0.2095, 0.287, 0.1984], ["C", "2a", 0.2658, 0.1975, 0.8607], ["C", "2a", 0.3009, 0.3096, 0.3231], ["C", "2a", 0.3739, 0.2036, 0.9019], ["C", "2a", 0.4076, 0.2856, 0.2902], ["C", "2a", 0.4376, 0.2424, 0.0829], ["C", "2a", 0.5875, 0.2056, 0.9055], ["C", "2a", 0.7399, 0.3145, 0.4332], ["C", "2a", 0.8726, 0.2416, 0.7085], ["C", "2a", 0.8984, 0.1678, 0.9096], ["C", "2a", 0.9505, 0.3158, 0.5989], ["H", "2a", 0.0175, 0.1077, 0.1553], ["H", "2a", 0.1121, 0.3692, 0.6041], ["H", "2a", 0.141, 0.3166, 0.2743], ["H", "2a", 0.2384, 0.1541, 0.7026], ["H", "2a", 0.295, 0.3557, 0.4817], ["H", "2a", 0.4134, 0.1743, 0.7668], ["H", "2a", 0.5637, 0.3193, 0.789], ["H", "2a", 0.5687, 0.0559, 0.8441], ["H", "2a", 0.6559, 0.304, 0.4094], ["H", "2a", 0.67, 0.216, 0.9536], ["H", "2a", 0.7642, 0.4709, 0.4258], ["H", "2a", 0.7737, 0.2283, 0.3143], ["H", "2a", 0.8374, 0.1082, 0.9921], ["H", "2a", 0.9331, 0.3761, 0.4439], ["O", "2a", 0.4765, 0.3039, 0.4389], ["O", "2a", 0.5402, 0.2397, 0.0907], ["O", "2a", 0.7711, 0.2326, 0.6342]], "relaxed_in": "r²SCAN+rVV10", "starting_structure": "a measured one from the Crystallography Open Database"}, "values": {"filled_shells": {"C 2p": {"electrons_per_atom": 2.8, "centre_eV": -5.43, "lower_mark_eV": -9.8, "upper_mark_eV": -1.6}, "H 1s": {"electrons_per_atom": 0.7, "centre_eV": -5.89, "lower_mark_eV": -10.0, "upper_mark_eV": -3.2}, "O 2p": {"electrons_per_atom": 4.3, "centre_eV": -4.2, "lower_mark_eV": -8.0, "upper_mark_eV": -0.7}}, "shares_within_0.3_eV_of_the_valence_band_top_percent": {"C 2p": 67, "O 2p": 29, "H 1s": 2, "the rest": 2}, "shares_within_0.3_eV_of_the_conduction_band_bottom_percent": {"C 2p": 84, "O 2p": 11, "H 1s": 1, "the rest": 4}, "shares_of_the_highest_filled_state_percent": {"C 2p": 67, "O 2p": 31, "H 1s": 1, "the rest": 2}, "shares_of_the_lowest_empty_state_percent": {"C 2p": 87, "O 2p": 8, "H 1s": 1, "the rest": 4}}, "ground_state": {"method": "r²SCAN+rVV10", "program": "our DFT code", "energy_above_hull_meV_per_atom": 237, "magnetic_order": "none"}, "notes_on_the_results": {"notes": ["What a shell has below the lowest energy that is counted, as in the 2s bands of N, O and F, is left out, so its count can be short. That limit may run through a band here, so the marks and centres of H 1s may depend on it.", "The remaining notes are on the crystal's structure and ground state.", "Its volume ends 7% smaller than in the measured structure from which it began. The calculation leaves out thermal and zero-point expansion."]}, "run_times": {"this_property": ["Our DFT code, r²SCAN+rVV10 single point with density of states (64 atoms, 48 k-points, 405-point k-mesh for the density of states): 7.5 min on 16 vCPUs (Intel Xeon)."]}}